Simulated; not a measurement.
{"formula": "Ti8Au2C3N3", "space_group": "P-3m1", "property": "Mössbauer parameters", "of": {"nucleus": "197Au"}, "method": {"name": "r²SCAN", "program": "dft", "known_error": "Those of linear gold(I) were 11 to 38% too small, and those of square-planar gold(III) up to 1.9 mm/s off, most of all where the measured one is near zero."}, "notes": ["Spin–orbit coupling is left out, which can move the gradients at and beside Au. In our tests it moved some heavy elements' by next to nothing, and Bi's in Bi₂Se₃ by over half.", "The line was fitted to shifts from −1.47 to +2.45 mm/s, so one outside that range may be further off."], "structure": {"cell": {"a": 3.04, "c": 23.374}, "sites": [["Ti", "2c", 0, 0, 0.1559], ["Ti", "2c", 0, 0, 0.3482], ["Ti", "2d", "1/3", "2/3", 0.0518], ["Ti", "2d", "1/3", "2/3", 0.447], ["Au", "2d", "1/3", "2/3", 0.2522], ["C", "1a", 0, 0, 0], ["C", "2d", "1/3", "2/3", 0.8906], ["N", "1b", 0, 0, 0.5], ["N", "2d", "1/3", "2/3", 0.6043]], "relaxed_in": "r²SCAN", "starting_structure": "a calculated one from the Open Quantum Materials Database"}, "values": {"sites": {"Au": {"isomer_shift_mm_per_s": null, "quadrupole_splitting_mm_per_s": -3.61, "Vzz_1e21_V_per_m2": -34.1, "asymmetry": 0, "Vzz_axis": "along c"}}}, "ground_state": {"method": "r²SCAN", "program": "dft", "energy_above_hull_meV_per_atom": 46, "magnetic_order": "none"}, "notes_on_the_results": {"notes": ["The parameters are for atoms at rest. Velocities are for the γ ray of 77.3 keV. The splitting has the sign of eQVzz, for the ground level's tabulated quadrupole moment Q of +547 mb (Stone, IAEA, INDC(NDS)-0833, 2021).", "At Au the isomer shift comes out as +3.77 mm/s.", "By Löwdin's projections in the DFT code, Au's d orbitals hold 9.60 electrons, and dxy + dx²−y² − (dxz + dyz)/2 − dz² is +0.07, with z along the axis of Vzz. These counts move charge from anions to cations, so they compare only between sites with like neighbours, and to about 0.03 electron. A positive imbalance makes Vzz more positive, but uneven p orbitals, which aren't counted, often outweigh it.", "The isomer shift is against a source in Pt, from the density at the nucleus by a straight line that is fitted to the measured shifts of 12 sites. It misses those by nearly a fifth of their range, so the shift isn't given as a value."]}, "run_times": {"this_property": ["r²SCAN single point with electric field gradients (16 atoms, 1,089 k-points): 40 s on 4 vCPUs (Intel Xeon).", "r²SCAN single point with electric field gradients on a coarser k-mesh as a check (16 atoms, 576 k-points): 39 s on 4 vCPUs (Intel Xeon).", "r²SCAN single point (16 atoms, 576 k-points): 14 s on 16 vCPUs (AMD EPYC).", "Together these used 9.0 vCPU-minutes."]}}